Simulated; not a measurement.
{"formula": "BaNpO4(OH)·H2O", "space_group": "P-1", "property": "Seebeck coefficient against doping and temperature", "of": {"carriers": "holes"}, "method": {"name": "Boltzmann equation at a constant relaxation time, on r²SCAN's bands with spin–orbit coupling", "program": "The DFT code and BoltzTraP2 26.3.1", "known_error": "In our only tests with gaps over 1 eV in r²SCAN, on three oxides and TiCoSb, whose gaps reach 2.2 eV, it fell short of all 14 measured coefficients, typically by a third."}, "notes": ["BoltzTraP2 interpolated the bands from 74 k-points that symmetry leaves distinct, and misses further points near the edges by about 1 meV.", "Each mass is that of one parabolic band with as many holes and the same conductivity or Seebeck coefficient. Those are of the holes alone, and count the undoped crystal's own among them.", "The values without an axis are for grains of all orientations side by side. In so low a symmetry the axes are the conductivity's principal ones, which are found anew at each doping and temperature.", "While one sign of carrier conducts, the coefficient depends on how the relaxation time changes with energy, and not on its length. The second set of values has scattering in proportion to the density of states, which in doped crystals missed measurements by more, nearly always falling short, and sometimes had the wrong sign.", "The highest power factor is sought among the dopings of 10¹⁷ to 10²¹ per cm³ that give the coefficient the carriers' own sign, and leave the Fermi level within 0.5 eV of the gap.", "Doping only moves the Fermi level in the static crystal's bands, which is crude at 10²¹ per cm³. Phonon drag and polarons are left out, and whether the crystal can be so doped or so heated isn't calculated.", "The remaining notes are on the crystal's structure and ground state.", "Where empty 5f levels set the gap, that in r²SCAN can be far narrower than a hybrid functional's, and we haven't tested it against measurement.", "With spin–orbit coupling a gap in r²SCAN is usually too narrow, so it needn't be nearer the real one than the gap without."], "caution": "Some of these results are doubtful; see the notes after them.", "structure": {"cell": {"a": 6.79, "b": 7.009, "c": 7.406, "alpha": 89.58, "beta": 65.52, "gamma": 66.42}, "sites": [["Ba", "2i", 0.2089, 0.4601, 0.167], ["Np", "1a", 0, 0, 0], ["Np", "1h", 0.5, 0.5, 0.5], ["O", "2i", 0.0754, 0.2341, 0.9799], ["O", "2i", 0.2108, 0.4918, 0.54], ["O", "2i", 0.2475, 0.8418, 0.0712], ["O", "2i", 0.2938, 0.8658, 0.6585], ["O", "2i", 0.3207, 0.0808, 0.3245], ["O", "2i", 0.4648, 0.4384, 0.7554], ["H", "2i", 0.2667, 0.9543, 0.5612], ["H", "2i", 0.3443, 0.964, 0.2354], ["H", "2i", 0.4774, 0.061, 0.3121]], "relaxed_in": "r²SCAN", "starting_structure": "a calculated one from the Materials Project"}, "values": {"net_doping_per_cm3": [1e+18, 1e+19, 1e+20, 1e+21], "seebeck_coefficient_microvolt_per_K": {"300 K": [669, 471, 276, 95], "600 K": [735, 537, 339, 141], "900 K": [744, 570, 372, 172]}, "seebeck_coefficient_with_scattering_by_density_of_states_microvolt_per_K": {"300 K": [604, 406, 212, 42], "600 K": [691, 492, 295, 102], "900 K": [714, 537, 339, 142]}, "seebeck_coefficient_by_axis_microvolt_per_K": {"best conducting": {"300 K": [676, 478, 282, 100], "600 K": [735, 537, 338, 138], "900 K": [740, 564, 366, 164]}, "second": {"300 K": [667, 469, 274, 93], "600 K": [733, 534, 336, 138], "900 K": [743, 567, 369, 170]}, "third": {"300 K": [642, 444, 248, 76], "600 K": [743, 545, 348, 166], "900 K": [768, 606, 409, 219]}}, "conductivity_over_relaxation_time_1e18_per_ohm_m_s": {"300 K": [0.0054, 0.054, 0.52, 3.9], "600 K": [0.003, 0.03, 0.29, 2.3], "900 K": [0.0024, 0.019, 0.19, 1.6]}, "conductivity_over_relaxation_time_by_axis_1e18_per_ohm_m_s": {"best conducting": {"300 K": [0.0092, 0.092, 0.89, 6.9], "600 K": [0.0052, 0.052, 0.51, 4.1], "900 K": [0.0042, 0.033, 0.32, 2.7]}, "second": {"300 K": [0.0054, 0.053, 0.51, 3.7], "600 K": [0.0029, 0.029, 0.28, 2.2], "900 K": [0.0023, 0.018, 0.18, 1.5]}, "third": {"300 K": [0.0018, 0.018, 0.16, 0.94], "600 K": [0.00086, 0.0086, 0.084, 0.66], "900 K": [0.00079, 0.0061, 0.06, 0.54]}}, "undoped_seebeck_coefficient_microvolt_per_K": {"900 K": 798}, "undoped_seebeck_coefficient_with_scattering_by_density_of_states_microvolt_per_K": {"900 K": 777}, "undoped_seebeck_coefficient_by_axis_microvolt_per_K": {"best conducting": {"900 K": 798}, "second": {"900 K": 804}, "third": {"900 K": 784}}, "undoped_conductivity_over_relaxation_time_1e18_per_ohm_m_s": {"900 K": 0.0012}, "undoped_conductivity_over_relaxation_time_by_axis_1e18_per_ohm_m_s": {"best conducting": {"900 K": 0.002}, "second": {"900 K": 0.0011}, "third": {"900 K": 0.00039}}, "undoped_carriers_of_each_sign_per_cm3": {"900 K": 6.1e+17}, "fermi_level_below_the_valence_band_top_eV": {"300 K": [-0.14, -0.08, -0.02, 0.06], "600 K": [-0.35, -0.23, -0.11, 0.02], "900 K": [-0.56, -0.4, -0.22, -0.03]}, "conductivity_mass_in_electron_masses": {"300 K": [5.2, 5.2, 5.4, 7.3], "600 K": [9.5, 9.5, 9.7, 12], "900 K": [15, 15, 15, 18]}, "seebeck_mass_in_electron_masses": {"300 K": [3.9, 3.9, 3.9, 3.4], "600 K": [3.3, 3.2, 3.2, 2.8], "900 K": [2.8, 2.8, 2.8, 2.5]}, "highest_power_factor_over_relaxation_time_1e10_W_per_m_K2_s": {"300 K": 5.1, "600 K": 5.3, "900 K": 4.8}, "doping_at_that_power_factor_per_cm3": {"300 K": 3e+20, "600 K": 5e+20, "900 K": 7e+20}, "seebeck_coefficient_at_that_power_factor_microvolt_per_K": {"300 K": 176, "600 K": 197, "900 K": 199}, "gap_of_these_bands_eV": 1.36}, "ground_state": {"method": "r²SCAN", "program": "dft", "energy_above_hull_meV_per_atom": 30, "magnetic_order": "none"}, "notes_on_the_results": {"notes": ["The undoped crystal's own electrons and holes change the coefficient by 10 μV/K or more up to 10¹⁸ per cm³ at 900 K, and the second set's often at heavier doping and lower temperature too. Those values hang on the gap, and on giving electrons and holes the same relaxation time. r²SCAN usually makes a gap too narrow. HSE06 gives these bands a gap of 3.18 eV.", "The holes are so heavy that they may hop rather than move in bands, which the calculation assumes.", "The bands have a gap of 1.36 eV, against a gap of 1.69 eV without spin–orbit coupling. r²SCAN puts empty f bands too low and filled ones too high, so these results would be unreliable if the narrow f bands of Np lay near a band edge, which this calculation doesn't tell.", "Within 0.3 eV of their top, the valence bands have maxima at the zone-boundary point k = (0, 0.5, −0.5) (one valley) and at the zone-boundary point k = (0.5, 0, 0) (one valley, 0.23 eV lower). Here k is in the reciprocal axes of the conventional cell. Valleys with a barrier of under 15 meV between them count as one.", "The undoped values hang on the gap, and the coefficient above all on the assumption that electrons and holes have the same relaxation time. At 300 and 600 K the gap is too wide for the sums to give them."]}, "run_times": {"this_property": ["r²SCAN+SOC single point with band energies, 2 runs (22 atoms, 36 k-points): 92 s (bands at 32 k-points) and 2.2 min (bands at 74 k-points) on 16 vCPUs (AMD EPYC).", "BoltzTraP2, band interpolation and Boltzmann transport (22 atoms, 12 bands, 74 irreducible k-points): 5 s on 4 vCPUs (Intel Xeon).", "BoltzTraP2, band interpolation and search for valleys (22 atoms, 12 bands, 74 irreducible k-points): 3 s on 4 vCPUs (Intel Xeon).", "Together these used 60 vCPU-minutes."]}}